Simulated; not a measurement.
{"formula": "PdAuSn4", "space_group": "P2_1/c", "property": "Bader charges", "method": {"name": "r²SCAN, with Bader's analysis of the density", "program": "our DFT code", "known_error": "In our tests on over 100 crystals, our DFT code's and VASP's mean charges of an element differed by 0.01 e in the median, and by about 0.3 e at most, in perchlorates, where our DFT code's match a calculation with all the electrons."}, "notes": ["A Bader charge is not an oxidation state: in a salt it's usually smaller, and in an alloy it also counts how the atoms share the space.", "Our own script averages the atoms' charges, and gives any maximum of the density on a bond between two like atoms of a non-metal or metalloid to those atoms.", "Electrons between the atoms, as in an electride, count as an atom's unless the density has a maximum there.", "The values leave out spin–orbit coupling.", "The remaining notes are on the crystal's structure and ground state.", "r²SCAN puts grey tin, the reference for Sn, about 0.1 eV per atom too far below white tin, the metal (against the real difference in Mehl et al., arXiv:2010.07168). So a metal's formation energy can be about 0.1 eV too high for each Sn atom, as our fit to measured intermetallics also finds, with a wide scatter. That changes its energy above the hull only where elemental Sn is a competing phase."], "caution": "The crystal's structure or ground state is in some doubt; see the notes after the results.", "structure": {"cell": {"a": 5.776, "b": 7.008, "c": 7.027, "beta": 87.92}, "sites": [["Pd", "2a", 0, 0, 0], ["Au", "2d", 0.5, 0, 0.5], ["Sn", "4e", 0.0636, 0.1463, 0.357], ["Sn", "4e", 0.416, 0.6398, 0.3677]], "relaxed_in": "r²SCAN", "starting_structure": "a calculated one from the Alexandria database"}, "values": {"mean_charges_e": {"Pd": -0.76, "Au": -0.9, "Sn": 0.41}, "mean_basin_volumes_Å3": {"Pd": 21.8, "Au": 25.4, "Sn": 23.7}}, "ground_state": {"method": "r²SCAN", "program": "our DFT code", "energy_above_hull_meV_per_atom": 66, "magnetic_order": "none"}, "notes_on_the_results": {"notes": ["The remaining notes are on the crystal's structure and ground state.", "The crystal's relaxation moved far from the starting structure.", "Another structure of this formula, one from Alexandria in space group P4/mmm, lies 32 meV per atom below the crystal."]}, "run_times": {"this_property": ["Our DFT code, r²SCAN single point with Bader charges (12 atoms, 300 k-points): 10 s on 16 vCPUs (AMD EPYC)."]}}